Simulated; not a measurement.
{"formula": "MnSc2TiO6", "space_group": "R3", "property": "band gap", "method": {"name": "HSE06, without phonons or spin–orbit coupling", "program": "dft", "known_error": "In our tests on 44 magnetic insulators of 3d metals, HSE06 missed the measured gap, mostly an edge of absorption, by 0.7 eV on average, and was usually too wide."}, "notes": ["Whether the gap is direct is judged in the zone of the magnetic cell, which is twice as large as the crystal's primitive cell and folds its bands.", "Excitations within a partly filled d shell can absorb light far below this gap.", "The remaining notes are on the crystal's structure and ground state.", "r²SCAN+U can choose the wrong magnetic order, or give one to a crystal that really has none."], "values": {"band_gap_eV": 3.7, "gap_type": "direct", "least_direct_gap_eV": 3.7, "sizes_of_the_largest_moments_within_atomic_spheres_μB": {"Mn": 4.13}}, "structure": {"cell": {"a": 5.263, "c": 14.14}, "sites": [["Mn", "3a", 0, 0, 0], ["Sc", "3a", 0, 0, 0.2172], ["Sc", "3a", 0, 0, 0.7179], ["Ti", "3a", 0, 0, 0.5105], ["O", "9b", 0.0039, 0.3607, 0.7838], ["O", "9b", 0.0504, 0.6758, 0.2773]], "relaxed_in": "r²SCAN+U (U = 1.7 eV on Mn and 1.4 eV on Ti)", "starting_structure": "a calculated one from the Alexandria database"}, "ground_state": {"method": "r²SCAN+U", "program": "dft", "energy_above_hull_meV_per_atom": 30, "band_gap_eV": 2.7, "magnetic_order": "antiferromagnetic"}, "run_times": {"this_property": ["HSE06 single point with band energies (20 atoms, 32 k-points, bands at 1 k-point, spin-polarised): 63 s on 16 vCPUs (AMD EPYC)."]}}